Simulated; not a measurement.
{"formula": "CaTiTeO6", "space_group": "P312", "property": "point defect", "of": {"defect": "Tb on Ca's site"}, "method": {"name": "HSE06 supercell at one k-point, with the atoms held where r²SCAN left them after a search in PBEsol, and corrected for its size, with the 4f electrons of Tb held in the core, as many as Tb³⁺ has", "program": "VASP 6.6.1, with our DFT code for the band gap and the permittivities, and pydefect 0.10.1 for the correction", "known_error": "This sort of defect wasn't checked systematically, but donors' levels deeper than 0.1 eV were 0.3 eV from measured ones on average, and anion vacancies' 0.5 eV; any level at which the 4f shell of Tb gains or loses an electron is missing, and so is any charge that needs one."}, "notes": ["Charges from +1 to −1 were calculated, in a supercell of 72 atoms whose images lie 10.0 Å apart. There, at one mean-value k-point, away from Γ, VASP relaxed ten defect structures with PBEsol, and then, with r²SCAN, the best at each charge that the defect held. A relaxation stops, often at its first step in the second functional, once it is predicted to gain under 4 meV more in the first or 8 meV in the second, and that gain is counted. One that runs out of steps may have up to 50 meV left. The size correction (after Kumagai and Oba) uses a static permittivity of 9.3 to 15.8 by axis.", "The 4f electrons of Tb are held in the core, so any band edge, level or trapping that they would bring is left out.", "This Tb has its usual valence at a charge of +1, so at −1 the last electrons may be trapped on the host's atoms beside it. Only the nearest neighbours are listed, so longer bonds may be left out.", "In such a compound of Ti, HSE06's gap may be too wide as well as too narrow, and the levels' depths err with it.", "The remaining notes are on the crystal's structure and ground state.", "In a wide-gap oxide of Ti, V, Nb, Ta, Mo or W, the gap in r²SCAN is typically 0 to 15% below the measured edge of absorption, by our tests."], "caution": "Some of these results are doubtful; see the notes after them.", "structure": {"cell": {"a": 5.16, "c": 5.007}, "sites": [["Ca", "1a", 0, 0, 0], ["Ti", "1d", "1/3", "2/3", 0.5], ["Te", "1f", "2/3", "1/3", 0.5], ["O", "6l", 0.3758, 0.0061, 0.7131]], "relaxed_in": "r²SCAN", "starting_structure": "a calculated one, made by putting other elements into a structure from the Materials Project or the Crystallography Open Database and relaxing it with the learned potential PET-OMat"}, "values": {"host_band_gap_eV": 4.29, "stable_charges": null, "transition_levels": [{"charges": "+1/-1", "above_valence_band_eV": null, "below_conduction_band_eV": null}]}, "ground_state": {"method": "r²SCAN", "program": "our DFT code", "energy_above_hull_meV_per_atom": 0, "magnetic_order": "none"}, "notes_on_the_results": {"notes": ["VASP then ran HSE06 on two of the defect's structures and on the perfect cell, with the atoms held. Those are the states that were stable in r²SCAN or might become so, and the hybrid hasn't tested any other charge. The valence-band top is the perfect cell's highest level, moved by r²SCAN's step from its k-point to the true top, and the gap of 4.3 eV is HSE06's by our DFT code. These values leave out spin–orbit coupling, which hardly changes the ground state's gap.", "The study in r²SCAN has these doubts. At a charge of −1, but for the move of the conduction-band bottom to HSE06's, electrons are bound hardly more deeply than in the perfect crystal, if at all, and may lie on the host. So that charge isn't counted. Whether a charge more negative than 0 is stable isn't known, since that turns on an energy that this method can't give. The hybrid ran only on its structures, so a level beside a charge of −1 isn't settled here either.", "As the Fermi level rises through the gap, the defect's charge seems to go from +1 to −1. (+1/−1) isn't settled: at a charge of 0, the search for a trapped electron found only one that has at most a quarter of its orbital on any one atom, and whose depth this method can't give. Such a carrier can still be a small polaron that one atom shares with its neighbours. By r²SCAN or r²SCAN+rVV10, with the self-interaction taken out, most that we examined had over two thirds of their orbital on seven atoms. Whatever that state's energy, the charges +1 and −1 cross 3.83 eV above the valence-band top and 0.46 eV below the conduction-band bottom, so the donor level is at least that deep. The charge of −1 may not be stable at all, since the state at a charge of 0 may lie lower.", "Counting from the valence-band top, the study from r²SCAN's energies, in the same gap, has (+1/−1) unsettled at 3.89 eV. Not all of that study's levels are settled.", "At a charge of +1, it has 6 O at 2.34 Å, where Ca had 6 O at 2.40 Å. At a charge of −1, it has 6 O at 2.25 to 2.41 Å, where Ca had 6 O at 2.40 Å."]}, "run_times": {"this_property": ["Our DFT code, r²SCAN single point (9 atoms, 96 k-points): 6 s on 4 vCPUs (AMD EPYC).", "Our DFT code, HSE06 single point with band energies (9 atoms, 4×4×4 k-mesh, bands at 2 k-points): 20 s on 16 vCPUs (AMD EPYC).", "Our DFT code, r²SCAN single point with band energies (9 atoms, 6×6×6 k-mesh, bands at 4 k-points): 8 s on 4 vCPUs (AMD EPYC).", "Our DFT code, r²SCAN DFPT Γ-point phonons, permittivity and Born charges with their ground state (9 atoms, 96 k-points, further k-points of its own for the field's response): 18 s on 16 vCPUs (AMD EPYC).", "pydefect, finite-size charge corrections, 18 runs: 2 to 3 s each on 4 vCPUs, summing to 40 s.", "Its runs, timed or not, include those on the perfect crystal, and the semilocal search for the defect's structures."]}}